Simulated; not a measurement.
{"series": "Ions by the loss of H from MHCl2, in the gas", "what_changes": "the central atom, M", "about": "These values are gathered from the members' own records, and the series may have further members that aren't given here. A pair of members is compared in the methods that have both. The methods disagree on it if two put it in opposite orders, each by more than any stated margin, and it's otherwise too close to tell if one is within that margin. Signs are counted likewise. A percentage is null where the mean size is within the margin. Agreement between methods doesn't show that they're right.", "quantities": [{"quantity": "the threshold at 0 K of dissociative attachment, with the electron on what is lost, in eV", "methods_and_checks": ["A threshold is the least energy that an electron has to bring for the parts at rest, with no barrier or resonance calculated, and a negative one means that the step gives out energy. Single points in PySCF, in a triple-zeta basis with diffuse functions (quadruple zeta for CCSD(T)), on ωB97X-D3(BJ) structures, with a shared spin–orbit shift and, unless the value is vertical, zero-point energy. A member may never have been made. Each ion has the lowest form that any start reached. Other isomers weren't searched for, and may lie lower. Thresholds of attachment aren't checked against measurements."], "members": [{"member": "e⁻ + ScHCl2 → ScCl2 + H⁻", "ωB97M-V": 2.21, "PBE0-D3(BJ)": 2.36, "r²SCAN-D4": 2.3, "B2GP-PLYP-D3(BJ)": 2.54, "CCSD(T)": 2.54}, {"member": "e⁻ + YHCl2 → YCl2 + H⁻", "ωB97M-V": 2.32, "PBE0-D3(BJ)": 2.28, "r²SCAN-D4": 2.25, "B2GP-PLYP-D3(BJ)": 2.34, "CCSD(T)": 2.3}, {"member": "e⁻ + LaHCl2 → LaCl2 + H⁻", "ωB97M-V": 2.24, "PBE0-D3(BJ)": 2.19, "r²SCAN-D4": 2.12, "B2GP-PLYP-D3(BJ)": 2.22, "CCSD(T)": 2.18}, {"member": "e⁻ + TiHCl2 → TiCl2 + H⁻", "ωB97M-V": 1.65, "PBE0-D3(BJ)": 1.75, "r²SCAN-D4": 1.82, "B2GP-PLYP-D3(BJ)": 1.83, "CCSD(T)": 1.79}, {"member": "e⁻ + ZrHCl2 → ZrCl2 + H⁻", "ωB97M-V": 2.36, "PBE0-D3(BJ)": 2.37, "r²SCAN-D4": 2.32, "B2GP-PLYP-D3(BJ)": 2.51, "CCSD(T)": 2.39}, {"member": "e⁻ + HfHCl2 → HfCl2 + H⁻", "note": "In the reference determinant of CCSD(T), HfCl2 is a mixture of spins (⟨S²⟩ is 0.51, against 0.00 for a pure singlet), which makes CCSD(T) and B2GP-PLYP-D3(BJ) less sure.", "ωB97M-V": 2.16, "PBE0-D3(BJ)": 2.43, "r²SCAN-D4": 2.47, "B2GP-PLYP-D3(BJ)": 2.47, "CCSD(T)": 2.24}, {"member": "e⁻ + TaHCl2 → TaCl2 + H⁻", "note": "The methods disagree on the spin of TaCl2: the doublet is lower in ωB97M-V, by up to 0.03 eV. The relaxed TaCl2 is taken as the quartet in every method.", "ωB97M-V": 2.39, "PBE0-D3(BJ)": 2.39, "r²SCAN-D4": 2.37, "B2GP-PLYP-D3(BJ)": 2.5, "CCSD(T)": 2.33}, {"member": "e⁻ + MoHCl2 → MoCl2 + H⁻", "ωB97M-V": 1.71, "PBE0-D3(BJ)": 1.8, "r²SCAN-D4": 1.81, "B2GP-PLYP-D3(BJ)": 1.91, "CCSD(T)": 1.74}, {"member": "e⁻ + WHCl2 → WCl2 + H⁻", "note": "The triplet of WCl2 lies too close to its quintet to be sure of its spin.", "ωB97M-V": 2.24, "PBE0-D3(BJ)": 2.3, "r²SCAN-D4": 2.27, "B2GP-PLYP-D3(BJ)": 2.43, "CCSD(T)": 2.23}, {"member": "e⁻ + RuHCl2 → RuCl2 + H⁻", "ωB97M-V": 1.48, "PBE0-D3(BJ)": 1.66, "r²SCAN-D4": 1.77, "B2GP-PLYP-D3(BJ)": 1.72, "CCSD(T)": 1.57}, {"member": "e⁻ + CoHCl2 → CoCl2 + H⁻", "note": "In the reference determinant of CCSD(T), CoHCl2 is a mixture of spins (⟨S²⟩ is 2.32, against 2.00 for a pure triplet), which makes CCSD(T) and B2GP-PLYP-D3(BJ) less sure.", "ωB97M-V": 0.32, "PBE0-D3(BJ)": 0.56, "r²SCAN-D4": 0.89, "B2GP-PLYP-D3(BJ)": 0.32, "CCSD(T)": 0.52}, {"member": "e⁻ + RhHCl2 → RhCl2 + H⁻", "note": "The methods disagree on the spin of RhHCl2: the singlet is lower in B2GP-PLYP-D3(BJ), by up to 0.03 eV. The relaxed RhHCl2 is taken as the triplet in every method.", "ωB97M-V": 1.48, "PBE0-D3(BJ)": 1.68, "r²SCAN-D4": 1.89, "B2GP-PLYP-D3(BJ)": 1.81, "CCSD(T)": 1.66}, {"member": "e⁻ + IrHCl2 → IrCl2 + H⁻", "ωB97M-V": 1.85, "PBE0-D3(BJ)": 2.11, "r²SCAN-D4": 2.16, "B2GP-PLYP-D3(BJ)": 2.18, "CCSD(T)": 2.02}, {"member": "e⁻ + BHCl2 → BCl2 + H⁻", "ωB97M-V": 3.75, "PBE0-D3(BJ)": 3.69, "r²SCAN-D4": 3.53, "B2GP-PLYP-D3(BJ)": 3.87, "CCSD(T)": 3.74}, {"member": "e⁻ + AlHCl2 → AlCl2 + H⁻", "ωB97M-V": 2.85, "PBE0-D3(BJ)": 2.77, "r²SCAN-D4": 2.7, "B2GP-PLYP-D3(BJ)": 2.96, "CCSD(T)": 2.87}, {"member": "e⁻ + GaHCl2 → GaCl2 + H⁻", "ωB97M-V": 2.51, "PBE0-D3(BJ)": 2.55, "r²SCAN-D4": 2.49, "B2GP-PLYP-D3(BJ)": 2.7, "CCSD(T)": 2.61}, {"member": "e⁻ + InHCl2 → InCl2 + H⁻", "ωB97M-V": 2.13, "PBE0-D3(BJ)": 2.13, "r²SCAN-D4": 2.05, "B2GP-PLYP-D3(BJ)": 2.23, "CCSD(T)": 2.16}, {"member": "e⁻ + SiHCl2 → SiCl2 + H⁻", "ωB97M-V": 1.08, "PBE0-D3(BJ)": 1.48, "r²SCAN-D4": 1.53, "B2GP-PLYP-D3(BJ)": 1.48, "CCSD(T)": 1.26}, {"member": "e⁻ + GeHCl2 → GeCl2 + H⁻", "ωB97M-V": 0.47, "PBE0-D3(BJ)": 0.71, "r²SCAN-D4": 0.72, "B2GP-PLYP-D3(BJ)": 0.73, "CCSD(T)": 0.57}, {"member": "e⁻ + SnHCl2 → SnCl2 + H⁻", "ωB97M-V": 0.28, "PBE0-D3(BJ)": 0.44, "r²SCAN-D4": 0.45, "B2GP-PLYP-D3(BJ)": 0.38, "CCSD(T)": 0.28}, {"member": "e⁻ + NHCl2 → NCl2 + H⁻", "ωB97M-V": 2.62, "PBE0-D3(BJ)": 2.59, "r²SCAN-D4": 2.39, "B2GP-PLYP-D3(BJ)": 2.78, "CCSD(T)": 2.65}, {"member": "e⁻ + PHCl2 → PCl2 + H⁻", "ωB97M-V": 2.3, "PBE0-D3(BJ)": 2.32, "r²SCAN-D4": 2.21, "B2GP-PLYP-D3(BJ)": 2.44, "CCSD(T)": 2.34}, {"member": "e⁻ + AsHCl2 → AsCl2 + H⁻", "ωB97M-V": 1.97, "PBE0-D3(BJ)": 2.07, "r²SCAN-D4": 1.98, "B2GP-PLYP-D3(BJ)": 2.16, "CCSD(T)": 2.06}, {"member": "e⁻ + SbHCl2 → SbCl2 + H⁻", "ωB97M-V": 1.81, "PBE0-D3(BJ)": 1.91, "r²SCAN-D4": 1.83, "B2GP-PLYP-D3(BJ)": 2.0, "CCSD(T)": 1.89}], "agreement": {"margin": 0.05, "all methods": {"on_each_member's_sign": {"agree": 24, "disagree": 0}, "on_each_pair's_order": {"agree": 231, "disagree": 22, "too_close_to_tell": 23}}, "PBE0-D3(BJ) against ωB97M-V": {"on_each_member's_sign": {"agree": 24, "disagree": 0}, "on_each_pair's_order": {"agree": 248, "disagree": 6, "too_close_to_tell": 22}, "mean_difference": 0.0983, "mean_absolute_difference_as_percent_of_the_mean_size": 6.2, "mean_absolute_difference_in_changes_between_members_as_percent_of_their_mean_size": 16.5}, "r²SCAN-D4 against ωB97M-V": {"on_each_member's_sign": {"agree": 24, "disagree": 0}, "on_each_pair's_order": {"agree": 236, "disagree": 16, "too_close_to_tell": 24}, "mean_difference": 0.0892, "mean_absolute_difference_as_percent_of_the_mean_size": 9.1, "mean_absolute_difference_in_changes_between_members_as_percent_of_their_mean_size": 28.5}, "B2GP-PLYP-D3(BJ) against ωB97M-V": {"on_each_member's_sign": {"agree": 24, "disagree": 0}, "on_each_pair's_order": {"agree": 248, "disagree": 5, "too_close_to_tell": 23}, "mean_difference": 0.18, "mean_absolute_difference_as_percent_of_the_mean_size": 9.5, "mean_absolute_difference_in_changes_between_members_as_percent_of_their_mean_size": 14.2}, "CCSD(T) against ωB97M-V": {"on_each_member's_sign": {"agree": 24, "disagree": 0}, "on_each_pair's_order": {"agree": 251, "disagree": 5, "too_close_to_tell": 20}, "mean_difference": 0.0733, "mean_absolute_difference_as_percent_of_the_mean_size": 4.5, "mean_absolute_difference_in_changes_between_members_as_percent_of_their_mean_size": 11.8}}}, {"quantity": "the threshold at 0 K of dissociative ionisation, in eV", "methods_and_checks": ["A threshold is the least energy that an electron has to bring for the parts at rest, with no barrier or resonance calculated, and a negative one means that the step gives out energy. Single points in PySCF, in a triple-zeta basis with diffuse functions (quadruple zeta for CCSD(T)), on ωB97X-D3(BJ) structures, with a shared spin–orbit shift and, unless the value is vertical, zero-point energy. A member may never have been made. Each ion has the lowest form that any start reached. Other isomers weren't searched for, and may lie lower. The check that follows covers only the members that are marked as within it. On 16 measured thresholds of dissociative ionisation (of halomethanes, three hydrides and three carbonyls), ωB97M-V is off by a mean of 0.25 eV (2.1%), which passes the limit of 3% that was set beforehand, as do its trends."], "members": [{"member": "e⁻ + ScHCl2 → ScCl2⁺ + H + 2 e⁻", "ωB97M-V": 10.14, "PBE0-D3(BJ)": 9.95, "r²SCAN-D4": 9.91, "B2GP-PLYP-D3(BJ)": 10.06, "CCSD(T)": 10.19}, {"member": "e⁻ + YHCl2 → YCl2⁺ + H + 2 e⁻", "ωB97M-V": 9.64, "PBE0-D3(BJ)": 9.44, "r²SCAN-D4": 9.45, "B2GP-PLYP-D3(BJ)": 9.48, "CCSD(T)": 9.66}, {"member": "e⁻ + LaHCl2 → LaCl2⁺ + H + 2 e⁻", "ωB97M-V": 8.86, "PBE0-D3(BJ)": 8.71, "r²SCAN-D4": 8.73, "B2GP-PLYP-D3(BJ)": 8.68, "CCSD(T)": 8.84}, {"member": "e⁻ + ZrHCl2 → ZrCl2⁺ + H + 2 e⁻", "ωB97M-V": 10.32, "PBE0-D3(BJ)": 10.18, "r²SCAN-D4": 10.2, "B2GP-PLYP-D3(BJ)": 10.25, "CCSD(T)": 10.37}, {"member": "e⁻ + HfHCl2 → HfCl2⁺ + H + 2 e⁻", "ωB97M-V": 10.58, "PBE0-D3(BJ)": 10.42, "r²SCAN-D4": 10.5, "B2GP-PLYP-D3(BJ)": 10.44, "CCSD(T)": 10.58}, {"member": "e⁻ + TaHCl2 → TaCl2⁺ + H + 2 e⁻", "ωB97M-V": 10.87, "PBE0-D3(BJ)": 10.73, "r²SCAN-D4": 10.74, "B2GP-PLYP-D3(BJ)": 10.72, "CCSD(T)": 10.87}, {"member": "e⁻ + MoHCl2 → MoCl2⁺ + H + 2 e⁻", "ωB97M-V": 11.16, "PBE0-D3(BJ)": 11.02, "r²SCAN-D4": 11.01, "B2GP-PLYP-D3(BJ)": 10.97, "CCSD(T)": 11.08}, {"member": "e⁻ + WHCl2 → WCl2⁺ + H + 2 e⁻", "ωB97M-V": 11.04, "PBE0-D3(BJ)": 10.9, "r²SCAN-D4": 10.87, "B2GP-PLYP-D3(BJ)": 10.86, "CCSD(T)": 10.93}, {"member": "e⁻ + RuHCl2 → RuCl2⁺ + H + 2 e⁻", "ωB97M-V": 12.02, "PBE0-D3(BJ)": 11.89, "r²SCAN-D4": 11.88, "B2GP-PLYP-D3(BJ)": 11.87, "CCSD(T)": 12.07}, {"member": "e⁻ + CoHCl2 → CoCl2⁺ + H + 2 e⁻", "note": "In the reference determinant of CCSD(T), CoHCl2 is a mixture of spins (⟨S²⟩ is 2.32, against 2.00 for a pure triplet), which makes CCSD(T) and B2GP-PLYP-D3(BJ) less sure.", "ωB97M-V": 11.91, "PBE0-D3(BJ)": 11.53, "r²SCAN-D4": 11.53, "B2GP-PLYP-D3(BJ)": 11.46, "CCSD(T)": 11.85}, {"member": "e⁻ + RhHCl2 → RhCl2⁺ + H + 2 e⁻", "note": "The methods disagree on the spin of RhHCl2: the singlet is lower in B2GP-PLYP-D3(BJ), by up to 0.03 eV. The relaxed RhHCl2 is taken as the triplet in every method. The methods disagree on the spin of RhCl2⁺: the triplet is lower in ωB97M-V, by up to 0.05 eV. The relaxed RhCl2⁺ is taken as the quintet in every method.", "ωB97M-V": 12.58, "PBE0-D3(BJ)": 12.26, "r²SCAN-D4": 12.24, "B2GP-PLYP-D3(BJ)": 12.23, "CCSD(T)": 12.51}, {"member": "e⁻ + IrHCl2 → IrCl2⁺ + H + 2 e⁻", "ωB97M-V": 12.69, "PBE0-D3(BJ)": 12.47, "r²SCAN-D4": 12.55, "B2GP-PLYP-D3(BJ)": 12.57, "CCSD(T)": 12.72}, {"member": "e⁻ + BHCl2 → BCl2⁺ + H + 2 e⁻", "ωB97M-V": 11.72, "PBE0-D3(BJ)": 11.71, "r²SCAN-D4": 11.69, "B2GP-PLYP-D3(BJ)": 11.68, "CCSD(T)": 11.8}, {"member": "e⁻ + AlHCl2 → AlCl2⁺ + H + 2 e⁻", "ωB97M-V": 11.35, "PBE0-D3(BJ)": 11.29, "r²SCAN-D4": 11.34, "B2GP-PLYP-D3(BJ)": 11.29, "CCSD(T)": 11.41}, {"member": "e⁻ + GaHCl2 → GaCl2⁺ + H + 2 e⁻", "ωB97M-V": 11.4, "PBE0-D3(BJ)": 11.31, "r²SCAN-D4": 11.44, "B2GP-PLYP-D3(BJ)": 11.31, "CCSD(T)": 11.45}, {"member": "e⁻ + InHCl2 → InCl2⁺ + H + 2 e⁻", "ωB97M-V": 10.98, "PBE0-D3(BJ)": 10.85, "r²SCAN-D4": 10.97, "B2GP-PLYP-D3(BJ)": 10.87, "CCSD(T)": 11.0}, {"member": "e⁻ + SiHCl2 → SiCl2⁺ + H + 2 e⁻", "ωB97M-V": 11.47, "PBE0-D3(BJ)": 11.52, "r²SCAN-D4": 11.54, "B2GP-PLYP-D3(BJ)": 11.49, "CCSD(T)": 11.61}, {"member": "e⁻ + GeHCl2 → GeCl2⁺ + H + 2 e⁻", "ωB97M-V": 11.36, "PBE0-D3(BJ)": 11.32, "r²SCAN-D4": 11.4, "B2GP-PLYP-D3(BJ)": 11.32, "CCSD(T)": 11.45}, {"member": "e⁻ + SnHCl2 → SnCl2⁺ + H + 2 e⁻", "ωB97M-V": 10.99, "PBE0-D3(BJ)": 10.87, "r²SCAN-D4": 10.95, "B2GP-PLYP-D3(BJ)": 10.86, "CCSD(T)": 11.0}, {"member": "e⁻ + NHCl2 → NCl2⁺ + H + 2 e⁻", "ωB97M-V": 13.38, "PBE0-D3(BJ)": 13.28, "r²SCAN-D4": 13.13, "B2GP-PLYP-D3(BJ)": 13.29, "CCSD(T)": 13.37}, {"member": "e⁻ + PHCl2 → PCl2⁺ + H + 2 e⁻", "ωB97M-V": 11.56, "PBE0-D3(BJ)": 11.6, "r²SCAN-D4": 11.58, "B2GP-PLYP-D3(BJ)": 11.55, "CCSD(T)": 11.65}, {"member": "e⁻ + AsHCl2 → AsCl2⁺ + H + 2 e⁻", "ωB97M-V": 11.34, "PBE0-D3(BJ)": 11.32, "r²SCAN-D4": 11.32, "B2GP-PLYP-D3(BJ)": 11.27, "CCSD(T)": 11.39}, {"member": "e⁻ + SbHCl2 → SbCl2⁺ + H + 2 e⁻", "ωB97M-V": 10.9, "PBE0-D3(BJ)": 10.82, "r²SCAN-D4": 10.85, "B2GP-PLYP-D3(BJ)": 10.79, "CCSD(T)": 10.89}], "agreement": {"margin": 0.05, "all methods": {"on_each_member's_sign": {"agree": 23, "disagree": 0}, "on_each_pair's_order": {"agree": 235, "disagree": 3, "too_close_to_tell": 15}}, "PBE0-D3(BJ) against ωB97M-V": {"on_each_member's_sign": {"agree": 23, "disagree": 0}, "on_each_pair's_order": {"agree": 238, "disagree": 2, "too_close_to_tell": 13}, "mean_difference": -0.125, "mean_absolute_difference_as_percent_of_the_mean_size": 1.2, "mean_absolute_difference_in_changes_between_members_as_percent_of_their_mean_size": 10.2}, "r²SCAN-D4 against ωB97M-V": {"on_each_member's_sign": {"agree": 23, "disagree": 0}, "on_each_pair's_order": {"agree": 238, "disagree": 2, "too_close_to_tell": 13}, "mean_difference": -0.106, "mean_absolute_difference_as_percent_of_the_mean_size": 1.1, "mean_absolute_difference_in_changes_between_members_as_percent_of_their_mean_size": 12.5}, "B2GP-PLYP-D3(BJ) against ωB97M-V": {"on_each_member's_sign": {"agree": 23, "disagree": 0}, "on_each_pair's_order": {"agree": 240, "disagree": 2, "too_close_to_tell": 11}, "mean_difference": -0.128, "mean_absolute_difference_as_percent_of_the_mean_size": 1.2, "mean_absolute_difference_in_changes_between_members_as_percent_of_their_mean_size": 9.7}, "CCSD(T) against ωB97M-V": {"on_each_member's_sign": {"agree": 23, "disagree": 0}, "on_each_pair's_order": {"agree": 241, "disagree": 1, "too_close_to_tell": 11}, "mean_difference": 0.0187, "mean_absolute_difference_as_percent_of_the_mean_size": 0.4, "mean_absolute_difference_in_changes_between_members_as_percent_of_their_mean_size": 6.3}}}, {"quantity": "the threshold at 0 K of dissociative attachment, with the electron on what remains, in eV", "methods_and_checks": ["A threshold is the least energy that an electron has to bring for the parts at rest, with no barrier or resonance calculated, and a negative one means that the step gives out energy. Single points in PySCF, in a triple-zeta basis with diffuse functions (quadruple zeta for CCSD(T)), on ωB97X-D3(BJ) structures, with a shared spin–orbit shift and, unless the value is vertical, zero-point energy. A member may never have been made. Each ion has the lowest form that any start reached. Other isomers weren't searched for, and may lie lower. Thresholds of attachment aren't checked against measurements."], "members": [{"member": "e⁻ + ScHCl2 → ScCl2⁻ + H", "note": "In the reference determinant of CCSD(T), ScCl2⁻ is a mixture of spins (⟨S²⟩ is 0.34, against 0.00 for a pure singlet), which makes CCSD(T) less sure.", "ωB97M-V": 1.4, "PBE0-D3(BJ)": 1.44, "r²SCAN-D4": 1.54, "B2GP-PLYP-D3(BJ)": 1.42, "CCSD(T)": 1.51}, {"member": "e⁻ + YHCl2 → YCl2⁻ + H", "ωB97M-V": 1.49, "PBE0-D3(BJ)": 1.5, "r²SCAN-D4": 1.74, "B2GP-PLYP-D3(BJ)": 1.33, "CCSD(T)": 1.38}, {"member": "e⁻ + LaHCl2 → LaCl2⁻ + H", "ωB97M-V": 1.72, "PBE0-D3(BJ)": 1.65, "r²SCAN-D4": 1.6, "B2GP-PLYP-D3(BJ)": 1.46, "CCSD(T)": 1.45}, {"member": "e⁻ + ZrHCl2 → ZrCl2⁻ + H", "ωB97M-V": 1.56, "PBE0-D3(BJ)": 1.69, "r²SCAN-D4": 1.67, "B2GP-PLYP-D3(BJ)": 1.55, "CCSD(T)": 1.53}, {"member": "e⁻ + HfHCl2 → HfCl2⁻ + H", "ωB97M-V": 1.67, "PBE0-D3(BJ)": 1.73, "r²SCAN-D4": 1.91, "B2GP-PLYP-D3(BJ)": 1.62, "CCSD(T)": 1.62}, {"member": "e⁻ + TaHCl2 → TaCl2⁻ + H", "note": "The methods disagree on the spin of TaCl2⁻: the singlet is lower in r²SCAN-D4, by up to 0.10 eV. The relaxed TaCl2⁻ is taken as the triplet in every method.", "ωB97M-V": 1.45, "PBE0-D3(BJ)": 1.63, "r²SCAN-D4": 1.85, "B2GP-PLYP-D3(BJ)": 1.45, "CCSD(T)": 1.43}, {"member": "e⁻ + MoHCl2 → MoCl2⁻ + H", "ωB97M-V": 0.11, "PBE0-D3(BJ)": 0.0, "r²SCAN-D4": 0.15, "B2GP-PLYP-D3(BJ)": 0.05, "CCSD(T)": 0.01}, {"member": "e⁻ + WHCl2 → WCl2⁻ + H", "note": "The methods disagree on the spin of WCl2⁻: the sextet is lower in PBE0-D3(BJ) and r²SCAN-D4, by up to 0.41 eV. The relaxed WCl2⁻ is taken as the quartet in every method.", "ωB97M-V": 0.86, "PBE0-D3(BJ)": 1.1, "r²SCAN-D4": 1.31, "B2GP-PLYP-D3(BJ)": 0.91, "CCSD(T)": 0.88}, {"member": "e⁻ + RuHCl2 → RuCl2⁻ + H", "ωB97M-V": -0.49, "PBE0-D3(BJ)": -0.24, "r²SCAN-D4": -0.02, "B2GP-PLYP-D3(BJ)": -0.45, "CCSD(T)": -0.36}, {"member": "e⁻ + CoHCl2 → CoCl2⁻ + H", "note": "In the reference determinant of CCSD(T), CoHCl2 is a mixture of spins (⟨S²⟩ is 2.32, against 2.00 for a pure triplet), which makes CCSD(T) and B2GP-PLYP-D3(BJ) less sure. In the reference determinant of B2GP-PLYP-D3(BJ), CoCl2⁻ is a mixture of spins (⟨S²⟩ is 2.17, against 2.00 for a pure triplet), which makes B2GP-PLYP-D3(BJ) less sure.", "ωB97M-V": -1.45, "PBE0-D3(BJ)": -1.28, "r²SCAN-D4": -0.95, "B2GP-PLYP-D3(BJ)": -1.86, "CCSD(T)": -1.24}, {"member": "e⁻ + RhHCl2 → RhCl2⁻ + H", "note": "The methods disagree on the spin of RhHCl2: the singlet is lower in B2GP-PLYP-D3(BJ), by up to 0.03 eV. The relaxed RhHCl2 is taken as the triplet in every method.", "ωB97M-V": -1.14, "PBE0-D3(BJ)": -0.91, "r²SCAN-D4": -0.62, "B2GP-PLYP-D3(BJ)": -1.14, "CCSD(T)": -1.0}, {"member": "e⁻ + IrHCl2 → IrCl2⁻ + H", "ωB97M-V": -0.43, "PBE0-D3(BJ)": -0.24, "r²SCAN-D4": -0.05, "B2GP-PLYP-D3(BJ)": -0.38, "CCSD(T)": -0.32}, {"member": "e⁻ + BHCl2 → BCl2⁻ + H", "ωB97M-V": 3.08, "PBE0-D3(BJ)": 3.11, "r²SCAN-D4": 3.12, "B2GP-PLYP-D3(BJ)": 3.16, "CCSD(T)": 3.02}, {"member": "e⁻ + AlHCl2 → AlCl2⁻ + H", "ωB97M-V": 1.19, "PBE0-D3(BJ)": 1.13, "r²SCAN-D4": 1.3, "B2GP-PLYP-D3(BJ)": 1.23, "CCSD(T)": 1.24}, {"member": "e⁻ + GaHCl2 → GaCl2⁻ + H", "ωB97M-V": 0.16, "PBE0-D3(BJ)": 0.16, "r²SCAN-D4": 0.23, "B2GP-PLYP-D3(BJ)": 0.18, "CCSD(T)": 0.23}, {"member": "e⁻ + InHCl2 → InCl2⁻ + H", "ωB97M-V": -0.42, "PBE0-D3(BJ)": -0.5, "r²SCAN-D4": -0.47, "B2GP-PLYP-D3(BJ)": -0.6, "CCSD(T)": -0.48}, {"member": "e⁻ + SiHCl2 → SiCl2⁻ + H", "ωB97M-V": 0.77, "PBE0-D3(BJ)": 0.76, "r²SCAN-D4": 0.87, "B2GP-PLYP-D3(BJ)": 0.82, "CCSD(T)": 0.82}, {"member": "e⁻ + GeHCl2 → GeCl2⁻ + H", "ωB97M-V": -0.19, "PBE0-D3(BJ)": -0.18, "r²SCAN-D4": -0.12, "B2GP-PLYP-D3(BJ)": -0.19, "CCSD(T)": -0.14}, {"member": "e⁻ + SnHCl2 → SnCl2⁻ + H", "ωB97M-V": -0.55, "PBE0-D3(BJ)": -0.59, "r²SCAN-D4": -0.53, "B2GP-PLYP-D3(BJ)": -0.67, "CCSD(T)": -0.58}, {"member": "e⁻ + NHCl2 → NCl2⁻ (as loosely held pieces) + H", "note": "NCl2⁻ has 1 stretched or broken N–Cl bond (4.59 Å). Without the long bond, its pieces are NCl (Hirshfeld charge -0.13) and Cl (Hirshfeld charge -0.87). So this value isn't comparable with an intact ion's.", "ωB97M-V": 1.28, "PBE0-D3(BJ)": 1.15, "r²SCAN-D4": 0.95, "B2GP-PLYP-D3(BJ)": 1.14, "CCSD(T)": 1.26}, {"member": "e⁻ + PHCl2 → PCl2⁻ + H", "ωB97M-V": 1.44, "PBE0-D3(BJ)": 1.42, "r²SCAN-D4": 1.47, "B2GP-PLYP-D3(BJ)": 1.42, "CCSD(T)": 1.43}, {"member": "e⁻ + AsHCl2 → AsCl2⁻ + H", "note": "The methods disagree on the spin of AsCl2⁻: the triplet is lower in r²SCAN-D4, by up to 0.04 eV. The relaxed AsCl2⁻ is taken as the singlet in every method.", "ωB97M-V": 0.97, "PBE0-D3(BJ)": 0.99, "r²SCAN-D4": 1.05, "B2GP-PLYP-D3(BJ)": 0.96, "CCSD(T)": 0.99}, {"member": "e⁻ + SbHCl2 → SbCl2⁻ + H", "note": "The methods disagree on the spin of SbCl2⁻: the triplet is lower in PBE0-D3(BJ) and r²SCAN-D4, by up to 0.10 eV. The relaxed SbCl2⁻ is taken as the singlet in every method.", "ωB97M-V": 0.69, "PBE0-D3(BJ)": 0.71, "r²SCAN-D4": 0.78, "B2GP-PLYP-D3(BJ)": 0.68, "CCSD(T)": 0.72}], "agreement": {"margin": 0.05, "all methods": {"on_each_member's_sign": {"agree": 20, "disagree": 0, "too_close_to_tell": 3}, "on_each_pair's_order": {"agree": 225, "disagree": 16, "too_close_to_tell": 12}}, "PBE0-D3(BJ) against ωB97M-V": {"on_each_member's_sign": {"agree": 22, "disagree": 0, "too_close_to_tell": 1}, "on_each_pair's_order": {"agree": 235, "disagree": 2, "too_close_to_tell": 16}, "mean_difference": 0.0461, "mean_absolute_difference_as_percent_of_the_mean_size": 8.6, "mean_absolute_difference_in_changes_between_members_as_percent_of_their_mean_size": 10.6}, "r²SCAN-D4 against ωB97M-V": {"on_each_member's_sign": {"agree": 21, "disagree": 0, "too_close_to_tell": 2}, "on_each_pair's_order": {"agree": 231, "disagree": 12, "too_close_to_tell": 10}, "mean_difference": 0.157, "mean_absolute_difference_as_percent_of_the_mean_size": 18.8, "mean_absolute_difference_in_changes_between_members_as_percent_of_their_mean_size": 19.3}, "B2GP-PLYP-D3(BJ) against ωB97M-V": {"on_each_member's_sign": {"agree": 22, "disagree": 0, "too_close_to_tell": 1}, "on_each_pair's_order": {"agree": 237, "disagree": 4, "too_close_to_tell": 12}, "mean_difference": -0.047, "mean_absolute_difference_as_percent_of_the_mean_size": 7.3, "mean_absolute_difference_in_changes_between_members_as_percent_of_their_mean_size": 9.7}, "CCSD(T) against ωB97M-V": {"on_each_member's_sign": {"agree": 22, "disagree": 0, "too_close_to_tell": 1}, "on_each_pair's_order": {"agree": 236, "disagree": 4, "too_close_to_tell": 13}, "mean_difference": 0.01, "mean_absolute_difference_as_percent_of_the_mean_size": 7.1, "mean_absolute_difference_in_changes_between_members_as_percent_of_their_mean_size": 9.0}}}]}